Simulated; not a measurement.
{"series": "Ti_W in monolayer WS₂", "what_changes": "the biaxial strain", "about": "These values are gathered from the members' own records, and the series may have further members that aren't given here. A pair of members is compared in the methods that have both. The methods disagree on it if two put it in opposite orders, each by more than any stated margin, and it's otherwise too close to tell if one is within that margin. Signs are counted likewise. A percentage is null where the mean size is within the margin. Agreement between methods doesn't show that they're right.", "quantities": [{"quantity": "the neutral defect's formation energy, with every element from its own phase, in eV", "methods_and_checks": ["Plane-wave DFT, of single defects or pairs in free-standing monolayers, in cells of 72 to 252 sites at Γ, with no spin–orbit coupling. Each charge's lowest shape and spin was searched for, and charged cells are corrected to a lone defect. HSE06, r²SCAN+rVV10 and rev-vdW-DF2 are relaxed on their own lattices. The screened hybrid, whose exact exchange follows the sheet's screening, is a single point on HSE06's structure. X_Y is X on a site of Y, v a vacancy, ad an adatom and i an interstitial. The levels missed their lab check, by about 15% of the gap against 12 that were measured on substrates, and ordered those no better than chance. HSE06's type of doping was right in 24 of 26 cases. No formation energy was checked against a measurement."], "members": [{"member": "-2%", "HSE06": 0.0, "r²SCAN+rVV10": -0.22, "rev-vdW-DF2": -0.06}, {"member": "0%", "HSE06": -0.25, "r²SCAN+rVV10": -0.48, "rev-vdW-DF2": -0.3}, {"member": "+2%", "HSE06": -0.62, "r²SCAN+rVV10": -0.91, "rev-vdW-DF2": -0.7}, {"member": "+4%", "HSE06": -1.03, "r²SCAN+rVV10": -1.35, "rev-vdW-DF2": -1.1}], "agreement": {"margin": 0.1, "all methods": {"on_each_member's_sign": {"agree": 3, "disagree": 0, "too_close_to_tell": 1}, "on_each_pair's_order": {"agree": 6, "disagree": 0}}, "r²SCAN+rVV10 against HSE06": {"on_each_member's_sign": {"agree": 3, "disagree": 0, "too_close_to_tell": 1}, "on_each_pair's_order": {"agree": 6, "disagree": 0}, "mean_difference": -0.265, "mean_absolute_difference_as_percent_of_the_mean_size": 55.8, "mean_absolute_difference_in_changes_between_members_as_percent_of_their_mean_size": 10.4}, "rev-vdW-DF2 against HSE06": {"on_each_member's_sign": {"agree": 3, "disagree": 0, "too_close_to_tell": 1}, "on_each_pair's_order": {"agree": 6, "disagree": 0}, "mean_difference": -0.065, "mean_absolute_difference_as_percent_of_the_mean_size": 13.7, "mean_absolute_difference_in_changes_between_members_as_percent_of_their_mean_size": 2.9}}}, {"quantity": "the (+1/0) level, in eV above the middle of each method's own gap", "methods_and_checks": ["Plane-wave DFT, of single defects or pairs in free-standing monolayers, in cells of 72 to 252 sites at Γ, with no spin–orbit coupling. Each charge's lowest shape and spin was searched for, and charged cells are corrected to a lone defect. HSE06, r²SCAN+rVV10 and rev-vdW-DF2 are relaxed on their own lattices. The screened hybrid, whose exact exchange follows the sheet's screening, is a single point on HSE06's structure. X_Y is X on a site of Y, v a vacancy, ad an adatom and i an interstitial. The levels missed their lab check, by about 15% of the gap against 12 that were measured on substrates, and ordered those no better than chance. HSE06's type of doping was right in 24 of 26 cases. No formation energy was checked against a measurement."], "members": [{"member": "-2%", "note": "HSE06's gap is 2.55 eV. The defect overlaps its images, so this value depends on the cell's size. In r²SCAN+rVV10 it moves by -0.15 eV from Γ to the zone's boundary.", "HSE06": -1.38, "screened hybrid": -1.34, "r²SCAN+rVV10": -1.24, "rev-vdW-DF2": -1.17}, {"member": "0%", "note": "HSE06's gap is 2.36 eV. The defect overlaps its images, so this value depends on the cell's size. In r²SCAN+rVV10 it moves by -0.17 eV from Γ to the zone's boundary.", "HSE06": -1.27, "screened hybrid": -1.24, "r²SCAN+rVV10": -1.16, "rev-vdW-DF2": -1.18}, {"member": "+2%", "note": "HSE06's gap is 1.87 eV.", "HSE06": -1.18, "screened hybrid": -1.16, "r²SCAN+rVV10": -1.13, "rev-vdW-DF2": -1.1}, {"member": "+4%", "note": "No such level was found in or near the gap."}], "agreement": {"margin": 0.1, "all methods": {"on_each_member's_sign": {"agree": 3, "disagree": 0}, "on_each_pair's_order": {"agree": 0, "disagree": 0, "too_close_to_tell": 3}}, "screened hybrid against HSE06": {"on_each_member's_sign": {"agree": 3, "disagree": 0}, "on_each_pair's_order": {"agree": 1, "disagree": 0, "too_close_to_tell": 2}, "mean_difference": 0.03, "mean_absolute_difference_as_percent_of_the_mean_size": 2.3, "mean_absolute_difference_in_changes_between_members_as_percent_of_their_mean_size": 10.0}, "r²SCAN+rVV10 against HSE06": {"on_each_member's_sign": {"agree": 3, "disagree": 0}, "on_each_pair's_order": {"agree": 1, "disagree": 0, "too_close_to_tell": 2}, "mean_difference": 0.1, "mean_absolute_difference_as_percent_of_the_mean_size": 7.8, "mean_absolute_difference_in_changes_between_members_as_percent_of_their_mean_size": 45.0}, "rev-vdW-DF2 against HSE06": {"on_each_member's_sign": {"agree": 3, "disagree": 0}, "on_each_pair's_order": {"agree": 0, "disagree": 0, "too_close_to_tell": 3}, "mean_difference": 0.127, "mean_absolute_difference_as_percent_of_the_mean_size": 9.9, "mean_absolute_difference_in_changes_between_members_as_percent_of_their_mean_size": 65.0}}}, {"quantity": "the (0/-1) level, in eV above the middle of each method's own gap", "methods_and_checks": ["Plane-wave DFT, of single defects or pairs in free-standing monolayers, in cells of 72 to 252 sites at Γ, with no spin–orbit coupling. Each charge's lowest shape and spin was searched for, and charged cells are corrected to a lone defect. HSE06, r²SCAN+rVV10 and rev-vdW-DF2 are relaxed on their own lattices. The screened hybrid, whose exact exchange follows the sheet's screening, is a single point on HSE06's structure. X_Y is X on a site of Y, v a vacancy, ad an adatom and i an interstitial. The levels missed their lab check, by about 15% of the gap against 12 that were measured on substrates, and ordered those no better than chance. HSE06's type of doping was right in 24 of 26 cases. No formation energy was checked against a measurement."], "members": [{"member": "-2%", "note": "HSE06's gap is 2.55 eV.", "HSE06": -0.43, "screened hybrid": -0.4, "r²SCAN+rVV10": -0.34, "rev-vdW-DF2": -0.3}, {"member": "0%", "note": "HSE06's gap is 2.36 eV.", "HSE06": -0.32, "screened hybrid": -0.3, "r²SCAN+rVV10": -0.28, "rev-vdW-DF2": -0.29}, {"member": "+2%", "note": "HSE06's gap is 1.87 eV.", "HSE06": -0.17, "screened hybrid": -0.15, "r²SCAN+rVV10": -0.1, "rev-vdW-DF2": -0.08}, {"member": "+4%", "note": "HSE06's gap is 1.38 eV.", "HSE06": -0.02, "screened hybrid": 0.01, "r²SCAN+rVV10": 0.06, "rev-vdW-DF2": 0.08}], "agreement": {"margin": 0.1, "all methods": {"on_each_member's_sign": {"agree": 2, "disagree": 0, "too_close_to_tell": 2}, "on_each_pair's_order": {"agree": 5, "disagree": 0, "too_close_to_tell": 1}}, "screened hybrid against HSE06": {"on_each_member's_sign": {"agree": 3, "disagree": 0, "too_close_to_tell": 1}, "on_each_pair's_order": {"agree": 5, "disagree": 0, "too_close_to_tell": 1}, "mean_difference": 0.025, "mean_absolute_difference_as_percent_of_the_mean_size": 10.6, "mean_absolute_difference_in_changes_between_members_as_percent_of_their_mean_size": 2.9}, "r²SCAN+rVV10 against HSE06": {"on_each_member's_sign": {"agree": 2, "disagree": 0, "too_close_to_tell": 2}, "on_each_pair's_order": {"agree": 5, "disagree": 0, "too_close_to_tell": 1}, "mean_difference": 0.07, "mean_absolute_difference_as_percent_of_the_mean_size": 29.8, "mean_absolute_difference_in_changes_between_members_as_percent_of_their_mean_size": 11.6}, "rev-vdW-DF2 against HSE06": {"on_each_member's_sign": {"agree": 2, "disagree": 0, "too_close_to_tell": 2}, "on_each_pair's_order": {"agree": 5, "disagree": 0, "too_close_to_tell": 1}, "mean_difference": 0.0875, "mean_absolute_difference_as_percent_of_the_mean_size": 37.2, "mean_absolute_difference_in_changes_between_members_as_percent_of_their_mean_size": 22.5}}}]}